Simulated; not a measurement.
{"formula": "Sc2Pt", "space_group": "Pnma", "property": "plasma frequency and Fermi velocity", "method": {"name": "r²SCAN", "program": "The DFT code and BoltzTraP2 26.3.1", "known_error": "In our tests on 28 metals, its plasma frequencies missed the measured ones by 13% in the median and were mostly too high, most of all in the magnets Fe and FeSn, at 1.7 and 2.6 times the measured."}, "notes": ["BoltzTraP2 interpolated the bands from 990 irreducible k-points. The sums over the Fermi surface are at 300 K, without spin–orbit coupling. The plasma frequency is Drude's, unscreened. All electrons are taken to have one mean free path λ, which isn't calculated. Correlations that make electrons heavier are left out."], "caution": "The crystal's structure or ground state is in some doubt; see the notes after the results.", "structure": {"cell": {"a": 6.608, "b": 4.494, "c": 8.22}, "sites": [["Sc", "4c", 0.0123, 0.25, 0.1725], ["Sc", "4c", 0.1475, 0.25, 0.5776], ["Pt", "4c", 0.2413, 0.25, 0.9032]], "relaxed_in": "r²SCAN", "starting_structure": "a measured one from the Crystallography Open Database"}, "values": {"plasma_frequency_eV": 2.15, "rms_fermi_velocity_1e5_m_per_s": 1.91, "resistivity_times_mean_free_path_1e-16_ohm_m2": 21.7, "lowest_plasma_frequency_eV": 1.62, "highest_plasma_frequency_eV": 2.5, "resistivity_times_mean_free_path_along_best_axis_1e-16_ohm_m2": 16.5, "resistivity_times_mean_free_path_along_worst_axis_1e-16_ohm_m2": 36.0}, "ground_state": {"method": "r²SCAN", "program": "dft", "energy_above_hull_meV_per_atom": 0, "magnetic_order": "none"}, "notes_on_the_results": {"notes": ["The plasma frequency is 2.50 eV along b, 2.22 along c and 1.62 along a, with a root mean square of 2.15.", "The resistivity times λ is 16.5 × 10⁻¹⁶ Ω m² along b, 20.0 along c and 36.0 along a, with a harmonic mean of 21.7.", "The remaining notes are on the crystal's structure and ground state.", "Learned potentials relaxed some other structures of this formula and put them higher, and DFT didn't calculate them, so one may still be lower."]}, "run_times": {"this_property": ["r²SCAN single point with band energies, 7 runs (12 atoms, 200 k-points): from 10 s (bands at 60 k-points) to 44 s (bands at 990 k-points) on 16 vCPUs, summing to 2.5 min.", "BoltzTraP2, band interpolation and Boltzmann transport, 4 runs (12 atoms, 9 bands): from 3 s (60 irreducible k-points) to 7 s (990 irreducible k-points) on 4 vCPUs (AMD EPYC), summing to 17 s.", "Together these used 41 vCPU-minutes."]}}